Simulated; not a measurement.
{"series": "A free film of Hf0.5Zr0.5O2 with faces that come from the fluorite cube's {110}, 4 layers of cations thick, at its crystal's own lattice, bare", "what_changes": "the phase and its face", "about": "These values are gathered from the members' own records, and the series may have further members that aren't given here. A pair of members is compared in the methods that have both. The methods disagree on it if two put it in opposite orders, each by more than any stated margin, and it's otherwise too close to tell if one is within that margin. Signs are counted likewise. A percentage is null where the mean size is within the margin. Agreement between methods doesn't show that they're right.", "quantities": [{"quantity": "the mean surface energy of its two faces, in J/m²", "methods_and_checks": ["Single points, in VASP unless another code is named, on r²SCAN+rVV10 structures that the learned potential PET-MAD searched, at 0 K with static nuclei. One-shot HSE06 is HSE06's energy and levels on r²SCAN+rVV10's orbitals, without self-consistency. r²SCAN+rVV10's bare surface energies, as means over Wulff shapes, against 17 measured on oxides, nearly all by calorimetry on powders: 28% off on average (our mark is 25%), and 7 are too large in size; the changes between them are 79% off (mark 50%), and 37 of 49 go the right way. This missed our marks. The measurements disagree too: monoclinic ZrO2 has 3.45 J/m² by its heat of solution (Radha et al., 2009), and 1.93 by that of adsorbing water (Drazin and Castro, 2015). r²SCAN+rVV10's shifts of the outer atoms, against 18 from diffraction on TiO2, Al2O3, MgO and ZnO: 64% off on average (our mark is 40%), and 12 are too large in size; 16 of 18 have the right sign. This missed our marks. A search with twice the effort, from another seed, found a lower form, by over 0.02 J/m², in 0 of 40 bare films that keep their phase. The largest gain was 0.00 J/m², or 0% of their mean surface energy. The records give the forms so found, but a film with no such start may have missed as much."], "members": [{"member": "monoclinic (P2₁/c), (-101)", "note": "It has left its phase, as it was cut."}, {"member": "monoclinic (P2₁/c), (011)", "r²SCAN+rVV10": 1.816, "r²SCAN": 1.6, "PBEsol": 1.492, "LDA": 1.686, "one-shot HSE06": 1.477, "HSE06": 1.474}, {"member": "monoclinic (P2₁/c), (110)", "r²SCAN+rVV10": 1.726, "r²SCAN": 1.506, "PBEsol": 1.384, "LDA": 1.579, "one-shot HSE06": 1.376, "HSE06": 1.372}, {"member": "polar orthorhombic (Pca2₁), (011)", "note": "A film that we count as having left this phase is 0.52 J/m² lower in r²SCAN+rVV10. Its faces have over 11 μC/cm² of uncancelled charge. Any faces with which it leaves its phase are passed over, so its faces needn't be those that it has at other thicknesses."}, {"member": "polar orthorhombic (Pca2₁), (101)", "note": "A film that we count as having left this phase is 0.17 J/m² lower in r²SCAN+rVV10. Its faces have over 11 μC/cm² of uncancelled charge. Any faces with which it leaves its phase are passed over, so its faces needn't be those that it has at other thicknesses."}, {"member": "polar orthorhombic (Pca2₁), (110)", "note": "A film that we count as having left this phase is 0.04 J/m² lower in r²SCAN+rVV10.", "r²SCAN+rVV10": 1.878, "r²SCAN": 1.645, "PBEsol": 1.514, "LDA": 1.708, "one-shot HSE06": 1.513, "HSE06": 1.51}, {"member": "tetragonal (P4₂/nmc), (100)", "note": "It has left its phase, as it was cut."}, {"member": "tetragonal (P4₂/nmc), (112)", "note": "It has left its phase, as it was cut."}], "agreement": {"margin": 0.02, "all methods": {"on_each_member's_sign": {"agree": 3, "disagree": 0}, "on_each_pair's_order": {"agree": 3, "disagree": 0}}, "r²SCAN against r²SCAN+rVV10": {"on_each_member's_sign": {"agree": 3, "disagree": 0}, "on_each_pair's_order": {"agree": 3, "disagree": 0}, "mean_difference": -0.223, "mean_absolute_difference_as_percent_of_the_mean_size": 12.3, "mean_absolute_difference_in_changes_between_members_as_percent_of_their_mean_size": 11.2}, "PBEsol against r²SCAN+rVV10": {"on_each_member's_sign": {"agree": 3, "disagree": 0}, "on_each_pair's_order": {"agree": 3, "disagree": 0}, "mean_difference": -0.343, "mean_absolute_difference_as_percent_of_the_mean_size": 19.0, "mean_absolute_difference_in_changes_between_members_as_percent_of_their_mean_size": 26.3}, "LDA against r²SCAN+rVV10": {"on_each_member's_sign": {"agree": 3, "disagree": 0}, "on_each_pair's_order": {"agree": 3, "disagree": 0}, "mean_difference": -0.149, "mean_absolute_difference_as_percent_of_the_mean_size": 8.2, "mean_absolute_difference_in_changes_between_members_as_percent_of_their_mean_size": 26.3}, "one-shot HSE06 against r²SCAN+rVV10": {"on_each_member's_sign": {"agree": 3, "disagree": 0}, "on_each_pair's_order": {"agree": 3, "disagree": 0}, "mean_difference": -0.351, "mean_absolute_difference_as_percent_of_the_mean_size": 19.4, "mean_absolute_difference_in_changes_between_members_as_percent_of_their_mean_size": 17.1}, "HSE06 against r²SCAN+rVV10": {"on_each_member's_sign": {"agree": 3, "disagree": 0}, "on_each_pair's_order": {"agree": 3, "disagree": 0}, "mean_difference": -0.355, "mean_absolute_difference_as_percent_of_the_mean_size": 19.6, "mean_absolute_difference_in_changes_between_members_as_percent_of_their_mean_size": 17.1}}}, {"quantity": "the film's energy over the compound's usual crystal, in meV per cation", "methods_and_checks": ["Single points, in VASP unless another code is named, on r²SCAN+rVV10 structures that the learned potential PET-MAD searched, at 0 K with static nuclei. One-shot HSE06 is HSE06's energy and levels on r²SCAN+rVV10's orbitals, without self-consistency. r²SCAN+rVV10's bare surface energies, as means over Wulff shapes, against 17 measured on oxides, nearly all by calorimetry on powders: 28% off on average (our mark is 25%), and 7 are too large in size; the changes between them are 79% off (mark 50%), and 37 of 49 go the right way. This missed our marks. The measurements disagree too: monoclinic ZrO2 has 3.45 J/m² by its heat of solution (Radha et al., 2009), and 1.93 by that of adsorbing water (Drazin and Castro, 2015). r²SCAN+rVV10's shifts of the outer atoms, against 18 from diffraction on TiO2, Al2O3, MgO and ZnO: 64% off on average (our mark is 40%), and 12 are too large in size; 16 of 18 have the right sign. This missed our marks. A search with twice the effort, from another seed, found a lower form, by over 0.02 J/m², in 0 of 40 bare films that keep their phase. The largest gain was 0.00 J/m², or 0% of their mean surface energy. The records give the forms so found, but a film with no such start may have missed as much."], "members": [{"member": "monoclinic (P2₁/c), (-101)", "note": "It has left its phase, as it was cut.", "r²SCAN+rVV10": 891.1, "r²SCAN": 784.8, "PBEsol": 713.1, "LDA": 804.4, "one-shot HSE06": 722.3, "HSE06": 719.9}, {"member": "monoclinic (P2₁/c), (011)", "r²SCAN+rVV10": 1065.2, "r²SCAN": 938.7, "PBEsol": 875.1, "LDA": 989.2, "one-shot HSE06": 866.3, "HSE06": 864.9}, {"member": "monoclinic (P2₁/c), (110)", "r²SCAN+rVV10": 1029.0, "r²SCAN": 897.8, "PBEsol": 825.2, "LDA": 941.3, "one-shot HSE06": 820.2, "HSE06": 817.8}, {"member": "polar orthorhombic (Pca2₁), (011)", "note": "A film that we count as having left this phase is 0.52 J/m² lower in r²SCAN+rVV10. Its faces have over 11 μC/cm² of uncancelled charge. Any faces with which it leaves its phase are passed over, so its faces needn't be those that it has at other thicknesses.", "r²SCAN+rVV10": 1222.2, "r²SCAN": 1094.6, "PBEsol": 1031.8, "LDA": 1166.2, "one-shot HSE06": 1028.6, "HSE06": 1027.4}, {"member": "polar orthorhombic (Pca2₁), (101)", "note": "A film that we count as having left this phase is 0.17 J/m² lower in r²SCAN+rVV10. Its faces have over 11 μC/cm² of uncancelled charge. Any faces with which it leaves its phase are passed over, so its faces needn't be those that it has at other thicknesses.", "r²SCAN+rVV10": 1229.3, "r²SCAN": 1108.7, "PBEsol": 1035.0, "LDA": 1143.9, "one-shot HSE06": 1040.3, "HSE06": 1037.2}, {"member": "polar orthorhombic (Pca2₁), (110)", "note": "A film that we count as having left this phase is 0.04 J/m² lower in r²SCAN+rVV10.", "r²SCAN+rVV10": 1118.0, "r²SCAN": 1000.2, "PBEsol": 925.2, "LDA": 1025.3, "one-shot HSE06": 936.0, "HSE06": 934.8}, {"member": "tetragonal (P4₂/nmc), (100)", "note": "It has left its phase, as it was cut.", "r²SCAN+rVV10": 950.9, "r²SCAN": 826.1, "PBEsol": 755.4, "LDA": 867.4, "one-shot HSE06": 759.9, "HSE06": 756.6}, {"member": "tetragonal (P4₂/nmc), (112)", "note": "It has left its phase, as it was cut.", "r²SCAN+rVV10": 1071.1, "r²SCAN": 949.3, "PBEsol": 868.3, "LDA": 972.0, "one-shot HSE06": 884.3, "HSE06": 880.4}], "agreement": {"margin": 3.0, "all methods": {"on_each_member's_sign": {"agree": 8, "disagree": 0}, "on_each_pair's_order": {"agree": 26, "disagree": 2}}, "r²SCAN against r²SCAN+rVV10": {"on_each_member's_sign": {"agree": 8, "disagree": 0}, "on_each_pair's_order": {"agree": 28, "disagree": 0}, "mean_difference": -122.0, "mean_absolute_difference_as_percent_of_the_mean_size": 11.4, "mean_absolute_difference_in_changes_between_members_as_percent_of_their_mean_size": 6.1}, "PBEsol against r²SCAN+rVV10": {"on_each_member's_sign": {"agree": 8, "disagree": 0}, "on_each_pair's_order": {"agree": 27, "disagree": 1}, "mean_difference": -193.0, "mean_absolute_difference_as_percent_of_the_mean_size": 18.0, "mean_absolute_difference_in_changes_between_members_as_percent_of_their_mean_size": 6.5}, "LDA against r²SCAN+rVV10": {"on_each_member's_sign": {"agree": 8, "disagree": 0}, "on_each_pair's_order": {"agree": 26, "disagree": 2}, "mean_difference": -83.4, "mean_absolute_difference_as_percent_of_the_mean_size": 7.8, "mean_absolute_difference_in_changes_between_members_as_percent_of_their_mean_size": 10.0}, "one-shot HSE06 against r²SCAN+rVV10": {"on_each_member's_sign": {"agree": 8, "disagree": 0}, "on_each_pair's_order": {"agree": 28, "disagree": 0}, "mean_difference": -190.0, "mean_absolute_difference_as_percent_of_the_mean_size": 17.7, "mean_absolute_difference_in_changes_between_members_as_percent_of_their_mean_size": 9.7}, "HSE06 against r²SCAN+rVV10": {"on_each_member's_sign": {"agree": 8, "disagree": 0}, "on_each_pair's_order": {"agree": 28, "disagree": 0}, "mean_difference": -192.0, "mean_absolute_difference_as_percent_of_the_mean_size": 17.9, "mean_absolute_difference_in_changes_between_members_as_percent_of_their_mean_size": 9.5}}}, {"quantity": "the film's gap, in eV", "methods_and_checks": ["Single points, in VASP unless another code is named, on r²SCAN+rVV10 structures that the learned potential PET-MAD searched, at 0 K with static nuclei. One-shot HSE06 is HSE06's energy and levels on r²SCAN+rVV10's orbitals, without self-consistency. The crystals' ionisation energies in HSE06, one-shot or self-consistent, against 9 from photoemission on oxides and GaN: 7% off on average (our mark is 10%), and 3 are too large in size; the changes between them are 71% off (mark 50%), and 24 of 27 go the right way. This missed our marks. A search with twice the effort, from another seed, found a lower form, by over 0.02 J/m², in 0 of 40 bare films that keep their phase. The largest gain was 0.00 J/m², or 0% of their mean surface energy. The records give the forms so found, but a film with no such start may have missed as much. One-shot gaps are wider than self-consistent ones by 10% in TiO2, 32% in CeO2, and within 5% of them in our other compounds that had both."], "members": [{"member": "monoclinic (P2₁/c), (-101)", "note": "It has left its phase, as it was cut.", "r²SCAN+rVV10": 4.43, "one-shot HSE06": 5.64, "HSE06": 5.53}, {"member": "monoclinic (P2₁/c), (011)", "r²SCAN+rVV10": 4.3, "one-shot HSE06": 5.5, "HSE06": 5.38}, {"member": "monoclinic (P2₁/c), (110)", "r²SCAN+rVV10": 4.25, "one-shot HSE06": 5.36, "HSE06": 5.21}, {"member": "polar orthorhombic (Pca2₁), (011)", "note": "A film that we count as having left this phase is 0.52 J/m² lower in r²SCAN+rVV10. Its faces have over 11 μC/cm² of uncancelled charge. Any faces with which it leaves its phase are passed over, so its faces needn't be those that it has at other thicknesses.", "r²SCAN+rVV10": 4.04, "one-shot HSE06": 5.12, "HSE06": 4.95}, {"member": "polar orthorhombic (Pca2₁), (101)", "note": "A film that we count as having left this phase is 0.17 J/m² lower in r²SCAN+rVV10. Its faces have over 11 μC/cm² of uncancelled charge. Any faces with which it leaves its phase are passed over, so its faces needn't be those that it has at other thicknesses.", "r²SCAN+rVV10": 3.46, "one-shot HSE06": 4.57, "HSE06": 4.38}, {"member": "polar orthorhombic (Pca2₁), (110)", "note": "A film that we count as having left this phase is 0.04 J/m² lower in r²SCAN+rVV10.", "r²SCAN+rVV10": 4.12, "one-shot HSE06": 5.32, "HSE06": 5.17}, {"member": "tetragonal (P4₂/nmc), (100)", "note": "It has left its phase, as it was cut.", "r²SCAN+rVV10": 4.03, "one-shot HSE06": 5.21, "HSE06": 5.11}, {"member": "tetragonal (P4₂/nmc), (112)", "note": "It has left its phase, as it was cut.", "r²SCAN+rVV10": 3.79, "one-shot HSE06": 4.96, "HSE06": 4.86}], "agreement": {"margin": 0.05, "all methods": {"on_each_member's_sign": {"agree": 8, "disagree": 0}, "on_each_pair's_order": {"agree": 25, "disagree": 0, "too_close_to_tell": 3}}, "one-shot HSE06 against r²SCAN+rVV10": {"on_each_member's_sign": {"agree": 8, "disagree": 0}, "on_each_pair's_order": {"agree": 25, "disagree": 0, "too_close_to_tell": 3}, "mean_difference": 1.16, "mean_absolute_difference_as_percent_of_the_mean_size": 28.6, "mean_absolute_difference_in_changes_between_members_as_percent_of_their_mean_size": 16.3}, "HSE06 against r²SCAN+rVV10": {"on_each_member's_sign": {"agree": 8, "disagree": 0}, "on_each_pair's_order": {"agree": 25, "disagree": 0, "too_close_to_tell": 3}, "mean_difference": 1.02, "mean_absolute_difference_as_percent_of_the_mean_size": 25.2, "mean_absolute_difference_in_changes_between_members_as_percent_of_their_mean_size": 24.9}}}, {"quantity": "the crystal's ionisation energy through the film's faces, as their mean, in eV", "methods_and_checks": ["Single points, in VASP unless another code is named, on r²SCAN+rVV10 structures that the learned potential PET-MAD searched, at 0 K with static nuclei. One-shot HSE06 is HSE06's energy and levels on r²SCAN+rVV10's orbitals, without self-consistency. The crystals' ionisation energies in HSE06, one-shot or self-consistent, against 9 from photoemission on oxides and GaN: 7% off on average (our mark is 10%), and 3 are too large in size; the changes between them are 71% off (mark 50%), and 24 of 27 go the right way. This missed our marks. A search with twice the effort, from another seed, found a lower form, by over 0.02 J/m², in 0 of 40 bare films that keep their phase. The largest gain was 0.00 J/m², or 0% of their mean surface energy. The records give the forms so found, but a film with no such start may have missed as much. One-shot gaps are wider than self-consistent ones by 10% in TiO2, 32% in CeO2, and within 5% of them in our other compounds that had both."], "members": [{"member": "monoclinic (P2₁/c), (-101)", "note": "It has left its phase, as it was cut."}, {"member": "monoclinic (P2₁/c), (011)", "r²SCAN+rVV10": 6.35, "one-shot HSE06": 7.08, "HSE06": 7.01}, {"member": "monoclinic (P2₁/c), (110)", "r²SCAN+rVV10": 6.2, "one-shot HSE06": 6.93, "HSE06": 6.87}, {"member": "polar orthorhombic (Pca2₁), (011)", "note": "A film that we count as having left this phase is 0.52 J/m² lower in r²SCAN+rVV10. Its faces have over 11 μC/cm² of uncancelled charge. Any faces with which it leaves its phase are passed over, so its faces needn't be those that it has at other thicknesses."}, {"member": "polar orthorhombic (Pca2₁), (101)", "note": "A film that we count as having left this phase is 0.17 J/m² lower in r²SCAN+rVV10. Its faces have over 11 μC/cm² of uncancelled charge. Any faces with which it leaves its phase are passed over, so its faces needn't be those that it has at other thicknesses."}, {"member": "polar orthorhombic (Pca2₁), (110)", "note": "A film that we count as having left this phase is 0.04 J/m² lower in r²SCAN+rVV10.", "r²SCAN+rVV10": 6.17, "one-shot HSE06": 6.92, "HSE06": 6.86}, {"member": "tetragonal (P4₂/nmc), (100)", "note": "It has left its phase, as it was cut."}, {"member": "tetragonal (P4₂/nmc), (112)", "note": "It has left its phase, as it was cut."}], "agreement": {"margin": 0.05, "all methods": {"on_each_member's_sign": {"agree": 3, "disagree": 0}, "on_each_pair's_order": {"agree": 2, "disagree": 0, "too_close_to_tell": 1}}, "one-shot HSE06 against r²SCAN+rVV10": {"on_each_member's_sign": {"agree": 3, "disagree": 0}, "on_each_pair's_order": {"agree": 2, "disagree": 0, "too_close_to_tell": 1}, "mean_difference": 0.737, "mean_absolute_difference_as_percent_of_the_mean_size": 11.8, "mean_absolute_difference_in_changes_between_members_as_percent_of_their_mean_size": 11.1}, "HSE06 against r²SCAN+rVV10": {"on_each_member's_sign": {"agree": 3, "disagree": 0}, "on_each_pair's_order": {"agree": 2, "disagree": 0, "too_close_to_tell": 1}, "mean_difference": 0.673, "mean_absolute_difference_as_percent_of_the_mean_size": 10.8, "mean_absolute_difference_in_changes_between_members_as_percent_of_their_mean_size": 16.7}}}, {"quantity": "the mean surface stress, in N/m", "methods_and_checks": ["Single points, in VASP unless another code is named, on r²SCAN+rVV10 structures that the learned potential PET-MAD searched, at 0 K with static nuclei. One-shot HSE06 is HSE06's energy and levels on r²SCAN+rVV10's orbitals, without self-consistency. It hasn't been checked against measurements. A search with twice the effort, from another seed, found a lower form, by over 0.02 J/m², in 0 of 40 bare films that keep their phase. The largest gain was 0.00 J/m², or 0% of their mean surface energy. The records give the forms so found, but a film with no such start may have missed as much."], "members": [{"member": "monoclinic (P2₁/c), (-101)", "note": "It has left its phase, as it was cut."}, {"member": "monoclinic (P2₁/c), (011)", "r²SCAN+rVV10": -0.27}, {"member": "monoclinic (P2₁/c), (110)", "r²SCAN+rVV10": -0.09}, {"member": "polar orthorhombic (Pca2₁), (011)", "note": "A film that we count as having left this phase is 0.52 J/m² lower in r²SCAN+rVV10. Its faces have over 11 μC/cm² of uncancelled charge. Any faces with which it leaves its phase are passed over, so its faces needn't be those that it has at other thicknesses."}, {"member": "polar orthorhombic (Pca2₁), (101)", "note": "A film that we count as having left this phase is 0.17 J/m² lower in r²SCAN+rVV10. Its faces have over 11 μC/cm² of uncancelled charge. Any faces with which it leaves its phase are passed over, so its faces needn't be those that it has at other thicknesses."}, {"member": "polar orthorhombic (Pca2₁), (110)", "note": "A film that we count as having left this phase is 0.04 J/m² lower in r²SCAN+rVV10.", "r²SCAN+rVV10": -0.98}, {"member": "tetragonal (P4₂/nmc), (100)", "note": "It has left its phase, as it was cut."}, {"member": "tetragonal (P4₂/nmc), (112)", "note": "It has left its phase, as it was cut."}]}, {"quantity": "the vacuum's level beside the polarisation's negative face, over that beside its positive one, in eV", "methods_and_checks": ["Single points, in VASP unless another code is named, on r²SCAN+rVV10 structures that the learned potential PET-MAD searched, at 0 K with static nuclei. One-shot HSE06 is HSE06's energy and levels on r²SCAN+rVV10's orbitals, without self-consistency. It hasn't been checked against measurements. A search with twice the effort, from another seed, found a lower form, by over 0.02 J/m², in 0 of 40 bare films that keep their phase. The largest gain was 0.00 J/m², or 0% of their mean surface energy. The records give the forms so found, but a film with no such start may have missed as much."], "members": [{"member": "polar orthorhombic (Pca2₁), (011)", "note": "A film that we count as having left this phase is 0.52 J/m² lower in r²SCAN+rVV10. Its faces have over 11 μC/cm² of uncancelled charge. Any faces with which it leaves its phase are passed over, so its faces needn't be those that it has at other thicknesses.", "r²SCAN+rVV10": 0.5, "r²SCAN": 0.5, "PBEsol": 0.45, "LDA": 0.45}, {"member": "polar orthorhombic (Pca2₁), (101)", "note": "A film that we count as having left this phase is 0.17 J/m² lower in r²SCAN+rVV10. Its faces have over 11 μC/cm² of uncancelled charge. Any faces with which it leaves its phase are passed over, so its faces needn't be those that it has at other thicknesses.", "r²SCAN+rVV10": 0.95, "r²SCAN": 0.95, "PBEsol": 0.87, "LDA": 0.87}], "agreement": {"margin": 0.05, "all methods": {"on_each_member's_sign": {"agree": 2, "disagree": 0}, "on_each_pair's_order": {"agree": 1, "disagree": 0}}, "r²SCAN against r²SCAN+rVV10": {"on_each_member's_sign": {"agree": 2, "disagree": 0}, "on_each_pair's_order": {"agree": 1, "disagree": 0}, "mean_difference": 0.0, "mean_absolute_difference_as_percent_of_the_mean_size": 0.0, "mean_absolute_difference_in_changes_between_members_as_percent_of_their_mean_size": 0.0}, "PBEsol against r²SCAN+rVV10": {"on_each_member's_sign": {"agree": 2, "disagree": 0}, "on_each_pair's_order": {"agree": 1, "disagree": 0}, "mean_difference": -0.065, "mean_absolute_difference_as_percent_of_the_mean_size": 9.0, "mean_absolute_difference_in_changes_between_members_as_percent_of_their_mean_size": 6.7}, "LDA against r²SCAN+rVV10": {"on_each_member's_sign": {"agree": 2, "disagree": 0}, "on_each_pair's_order": {"agree": 1, "disagree": 0}, "mean_difference": -0.065, "mean_absolute_difference_as_percent_of_the_mean_size": 9.0, "mean_absolute_difference_in_changes_between_members_as_percent_of_their_mean_size": 6.7}}}, {"quantity": "the polar shift in the film's middle, as a percentage of the crystal's", "methods_and_checks": ["Single points, in VASP unless another code is named, on r²SCAN+rVV10 structures that the learned potential PET-MAD searched, at 0 K with static nuclei. One-shot HSE06 is HSE06's energy and levels on r²SCAN+rVV10's orbitals, without self-consistency. It hasn't been checked against measurements. A search with twice the effort, from another seed, found a lower form, by over 0.02 J/m², in 0 of 40 bare films that keep their phase. The largest gain was 0.00 J/m², or 0% of their mean surface energy. The records give the forms so found, but a film with no such start may have missed as much."], "members": [{"member": "polar orthorhombic (Pca2₁), (011)", "note": "A film that we count as having left this phase is 0.52 J/m² lower in r²SCAN+rVV10. Its faces have over 11 μC/cm² of uncancelled charge. Any faces with which it leaves its phase are passed over, so its faces needn't be those that it has at other thicknesses.", "r²SCAN+rVV10": 47.0}, {"member": "polar orthorhombic (Pca2₁), (101)", "note": "A film that we count as having left this phase is 0.17 J/m² lower in r²SCAN+rVV10. Its faces have over 11 μC/cm² of uncancelled charge. Any faces with which it leaves its phase are passed over, so its faces needn't be those that it has at other thicknesses.", "r²SCAN+rVV10": 67.0}, {"member": "polar orthorhombic (Pca2₁), (110)", "note": "A film that we count as having left this phase is 0.04 J/m² lower in r²SCAN+rVV10.", "r²SCAN+rVV10": 88.0}]}]}